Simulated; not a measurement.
{"formula": "RbLuCdSe3", "space_group": "Cmcm", "property": "spin–orbit splittings at the band edges", "method": {"name": "r²SCAN with spin–orbit coupling", "program": "dft", "known_error": "In our tests on 11 semiconductors with no atom heavier than tellurium, r²SCAN's split-off energies were typically 5% under the measured ones (in Carrier and Wei, arXiv:cond-mat/0403409), while its gaps are usually too narrow, and its spin splittings have had only one test against measurement (Sakano et al., arXiv:1205.3005)."}, "notes": ["The bands, and so the gap, were made self-consistent with spin–orbit coupling, with no atom moved.", "The crystal has an inversion, which with time reversal keeps every level twofold, so no band's spins are split.", "The remaining notes are on the crystal's structure and ground state.", "The gap in r²SCAN+rVV10 is typically 20 to 30% too narrow, by our tests."], "caution": "Some of these results are doubtful; see the notes after them.", "values": {"r²SCAN_gap_without_the_coupling_eV": 2.61, "r²SCAN_gap_with_the_coupling_eV": 2.5, "valence_top_at": "Γ", "conduction_bottom_at": "Γ", "valence_spin_splitting_meV": 0, "valence_spin_splitting_coefficient_α_eV_Å": 0, "conduction_spin_splitting_meV": 0, "conduction_spin_splitting_coefficient_α_eV_Å": 0}, "structure": {"cell": {"a": 4.167, "b": 15.123, "c": 10.91}, "sites": [["Rb", "4c", 0, 0.2552, 0.25], ["Lu", "4a", 0, 0, 0], ["Cd", "4c", 0, 0.5433, 0.25], ["Se", "4c", 0, 0.9352, 0.25], ["Se", "8f", 0, 0.3752, 0.5423]], "relaxed_in": "r²SCAN+rVV10", "starting_structure": "a calculated one from the Open Quantum Materials Database"}, "ground_state": {"method": "r²SCAN+rVV10", "program": "dft", "energy_above_hull_meV_per_atom": 30, "magnetic_order": "none"}, "notes_on_the_results": {"notes": ["Without the coupling, the valence edge at Γ has three levels within 124 meV. With it, the second pair of levels there lies 100 meV lower than the first, and the third 383 meV lower. The closest fit to one threefold level has a split-off energy of 320 meV. That doesn't count as a value, since without the coupling another level lies only 257 meV beyond them, and may be among those pairs.", "Without the coupling, the conduction edge isn't a threefold level that lies clear of the other bands, so it gets no split-off energy."]}, "run_times": {"this_property": ["r²SCAN single point, 2 runs (12 atoms): 19 s (48 k-points) and 37 s (120 k-points) on 4 vCPUs (Intel Xeon).", "r²SCAN single point with band energies (12 atoms, 48 k-points, bands at 52 k-points): 9 s on 16 vCPUs (AMD EPYC).", "r²SCAN single point with band energies (12 atoms, 48 k-points, bands at 4 k-points): 17 s on 4 vCPUs (Intel Xeon).", "r²SCAN+SOC single point with band energies (12 atoms, 48 k-points, with a search for the band edges over many further k-points): 15 s on 16 vCPUs (AMD EPYC).", "Together these used 11 vCPU-minutes."]}}